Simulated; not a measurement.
{"formula": "SbF5", "space_group": "C2/c", "property": "relaxed structure and formation energy", "method": {"name": "r²SCAN+rVV10", "program": "dft", "known_error": "On crystals of molecules or chains in our tests, it missed measured formation enthalpies by 0.07 eV per atom and volumes by 3% on average; but in 131 F-rich crystals, r²SCAN+rVV10, mostly without a U, made every volume smaller than the measured one, by 6% on average. Its competing phases and elements may have used any of our builds. Put on one zero, their energies agreed within 0.13 meV per atom in nine of ten, but about one magnetic run in fifty ended in another state."}, "notes": ["The values with spin–orbit coupling rest on a further run, with no atom moved. All the others leave it out.", "The hull is built from a list of measured and predicted phases of these elements, in the same method. Most of those were relaxed by a learned potential and then loosely by DFT, which in a few left the potential's cell as it was.", "A label such as F1 counts that element's sites, in the structure's order.", "The formation energy is relative to rhombohedral Sb and F₂ molecules.", "The gap of a halide in r²SCAN+rVV10 is typically 25 to 35% too narrow, by our tests."], "structure": {"cell": {"a": 5.103, "b": 9.322, "c": 7.251, "beta": 106.2}, "sites": [["Sb", "4c", 0.25, 0.25, 0], ["F", "4e", 0, 0.6739, 0.25], ["F", "8f", 0.039, 0.1511, 0.4509], ["F", "8f", 0.1766, 0.4072, 0.1342]], "relaxed_in": "r²SCAN+rVV10", "before_relaxation": {"source": "a calculated one from the Alexandria database", "space_group": "P2_1/c", "cell": {"a": 5.463, "b": 10.257, "c": 7.899, "beta": 112.25}, "sites": [["Sb", "4e", 0.1509, 0.2487, 0.4245], ["F", "4e", 0.0459, 0.5985, 0.1824], ["F", "4e", 0.1502, 0.1925, 0.675], ["F", "4e", 0.1658, 0.6581, 0.6253], ["F", "4e", 0.348, 0.103, 0.0359], ["F", "4e", 0.4656, 0.1542, 0.4712]]}}, "values": {"formation_energy_eV_per_atom": -2.428, "energy_above_hull_meV_per_atom": 10, "cohesive_energy_eV_per_atom": 3.63, "band_gap_eV": 4.81, "gap_is_direct": false, "least_direct_gap_eV": 4.82, "density_g_per_cm3": 4.35, "volume_Å3_per_atom": 13.8, "magnetic_order": "none", "formation_energy_with_spin_orbit_eV_per_atom": -2.421, "band_gap_with_spin_orbit_eV": 4.82, "least_direct_gap_with_spin_orbit_eV": 4.83, "dimensions_of_bonding": 1, "is_polar": false, "nearest_neighbours_Å": {"Sb–F": 1.85}, "neighbours": {"Sb": "6 F (2 at 1.85, 2 at 1.86 and 2 at 2.03 Å) [SbF₆ octahedron]", "F1": "2 Sb at 2.03 Å (139° apart)", "F2": "1 Sb at 1.86 Å", "F3": "1 Sb at 1.85 Å"}, "shortest_distances_of_other_pairs_Å": {"Sb–Sb": 3.81}, "lowest_mixture_of_other_formulas": [{"formula": "Sb7F29", "space_group": "P2_1/c", "share_of_atoms": 0.857, "formation_energy_eV_per_atom": -2.494, "structure_is_from": "the Materials Project"}, {"formula": "F2", "space_group": "Cmce", "share_of_atoms": 0.143, "formation_energy_eV_per_atom": -0.092, "structure_is_from": "the Materials Project"}], "energy_above_that_mixture_meV_per_atom": -277}, "notes_on_the_results": {"notes": ["DFT reaches this structure both by itself and after a learned potential has taken the relaxation's first steps. No distortion of lower symmetry was looked for, except any that an order of spins or orbitals brings, so the crystal may be unstable against one.", "The crystal's relaxation began in space group P2_1/c with 24 atoms in the primitive cell, and ended within 0.03 Å of the higher symmetry of space group C2/c.", "Through its 6 F, Sb shares corners with 2 Sb (Sb–F–Sb 139°).", "The strongest bonds, judged by their lengths, form chains, and the shortest contact between those is F–F at 2.77 Å.", "The crystal lies 10 meV per atom above another structure of this formula, one built by analogy with a form of BiF₅, in space group I4/m. That structure has a formation energy of −2.438 eV per atom and 13.2 Å³ per atom, and is listed with 6 atoms in its primitive cell. On its own mesh of k-points, that structure's gap is 4.8 eV in r²SCAN+rVV10.", "No moments survive from a start with parallel spins.", "The band gap is indirect, from the zone-boundary point k = (0.5, 0.5, −0.5) to Γ. The least direct gap lies at Γ. Here k is in the reciprocal axes of the conventional cell."]}, "run_times": {"relaxation_and_ground_state": ["The learned potential PET-MAD, first guess at the structure, which DFT may not use (24 atoms): 15 s on 4 vCPUs (Intel Xeon).", "r²SCAN+rVV10 single point, 2 runs (24 atoms, spin-polarised): 7 s (24 k-points) and 10 s (36 k-points) on 16 vCPUs (AMD EPYC).", "r²SCAN+rVV10 single point, 2 runs (12 atoms): 7 s (40 k-points) and 14 s (75 k-points, spin-polarised) on 4 vCPUs (AMD EPYC).", "r²SCAN+rVV10 relaxation, 7 runs: from 6 s (12 atoms, 75 k-points, 2 steps) to 12 s (24 atoms, 120 k-points, 2 steps) on 16 vCPUs (AMD EPYC), summing to 63 s.", "r²SCAN+rVV10 single point with band energies (12 atoms, 75 k-points, bands at 127 k-points): 8 s on 16 vCPUs (AMD EPYC).", "r²SCAN+rVV10 single point with band energies (12 atoms, 75 k-points, bands at 43 k-points): 15 s on 4 vCPUs (AMD EPYC).", "r²SCAN+rVV10+SOC single point with band energies (12 atoms, 40 k-points, bands at 12 k-points): 7 s on 16 vCPUs (AMD EPYC).", "Together these used 29 vCPU-minutes."]}}